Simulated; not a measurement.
{"formula": "C10H10Br2Cl4CuN2", "space_group": "P-1", "property": "Bader charges", "method": {"name": "r²SCAN+rVV10, with Bader's analysis of the density", "program": "our DFT code", "known_error": "In our tests on over 100 crystals, our DFT code's and VASP's mean charges of an element differed by 0.01 e in the median, and by about 0.3 e at most, in perchlorates, where our DFT code's match a calculation with all the electrons."}, "notes": ["Sites are numbered by element in the order of the structure's list, and are given only where an element's atoms differ by 0.05 e or more.", "A Bader charge is not an oxidation state: in a salt it's usually smaller, and in an alloy it also counts how the atoms share the space.", "Our own script averages the atoms' charges, and gives any maximum of the density on a bond between two like atoms of a non-metal or metalloid to those atoms.", "The remaining notes are on the crystal's structure and ground state.", "r²SCAN binds monovalent Cu in halides too weakly against divalent Cu and the metal, by 0.3 to 0.5 eV for each Cu atom in our tests against measurement. So it makes the real CuCl, CuBr and CuI unstable, and halides with less Cu too stable.", "Without a U, the gap in r²SCAN+rVV10 of a compound with moments on an open d shell can be several times too narrow.", "r²SCAN+rVV10 can choose the wrong magnetic order, or give one to a crystal that really has none."], "caution": "The crystal's structure or ground state is in some doubt; see the notes after the results.", "structure": {"cell": {"a": 7.316, "b": 7.548, "c": 15.337, "alpha": 83.59, "beta": 80.28, "gamma": 70.03}, "sites": [["N", "2i", 0.0164, 0.2158, 0.024], ["N", "2i", 0.1433, 0.3892, 0.3512], ["H", "2i", 0.0876, 0.2661, 0.9681], ["H", "2i", 0.0868, 0.4085, 0.2921], ["H", "2i", 0.1027, 0.1295, 0.3786], ["H", "2i", 0.1305, 0.9148, 0.1972], ["H", "2i", 0.1912, 0.6454, 0.3245], ["H", "2i", 0.2402, 0.9759, 0.7694], ["H", "2i", 0.2558, 0.6159, 0.009], ["H", "2i", 0.285, 0.0494, 0.0599], ["H", "2i", 0.3136, 0.6248, 0.4699], ["H", "2i", 0.3337, 0.3378, 0.5717], ["Cu", "2i", 0.329, 0.3635, 0.7777], ["C", "2i", 0.0386, 0.0174, 0.154], ["C", "2i", 0.1276, 0.0898, 0.0788], ["C", "2i", 0.1517, 0.232, 0.4028], ["C", "2i", 0.1651, 0.9214, 0.8276], ["C", "2i", 0.1805, 0.7189, 0.9608], ["C", "2i", 0.1999, 0.5276, 0.3726], ["C", "2i", 0.2208, 0.2122, 0.4829], ["C", "2i", 0.2741, 0.787, 0.8855], ["C", "2i", 0.2681, 0.5127, 0.4526], ["C", "2i", 0.279, 0.3532, 0.5088], ["Br", "2i", 0.2358, 0.9929, 0.557], ["Br", "2i", 0.4515, 0.3106, 0.1388], ["Cl", "2i", -0.0004, 0.5547, 0.1699], ["Cl", "2i", 0.2928, 0.6098, 0.678], ["Cl", "2i", 0.4154, 0.2404, 0.9097], ["Cl", "2i", 0.4356, 0.8508, 0.3047]], "relaxed_in": "r²SCAN+rVV10", "starting_structure": "a measured one from the Crystallography Open Database"}, "values": {"mean_charges_e": {"N": -1.36, "H": 0.22, "Cu": 0.97, "C": 0.21, "Br": 0.0, "Cl": -0.65}, "charges_of_unlike_sites_e": {"H1": 0.51, "H2": 0.52, "H3": 0.16, "H4": 0.13, "H5": 0.15, "H6": 0.13, "H7": 0.17, "H8": 0.18, "H9": 0.12, "H10": 0.16, "C1": 0.04, "C2": 0.47, "C3": 0.55, "C4": 0.04, "C5": 0.54, "C6": 0.5, "C7": -0.06, "C8": -0.04, "C9": 0.04, "C10": 0.01}, "mean_basin_volumes_Å3": {"N": 13.3, "H": 5.2, "Cu": 13.3, "C": 10.2, "Br": 34.4, "Cl": 31.5}}, "ground_state": {"method": "r²SCAN+rVV10", "program": "our DFT code", "energy_above_hull_meV_per_atom": 218, "magnetic_order": "ferromagnetic", "kind_of_order_is_decided_in_this_method": false}, "notes_on_the_results": {"notes": ["The remaining notes are on the crystal's structure and ground state.", "The magnetic order is undecided, since the lowest states are too close to rank with confidence. The spins lie 7.3 Å or more apart and hardly couple, so they would be paramagnetic at all but the lowest temperatures."]}, "run_times": {"this_property": ["Our DFT code, r²SCAN+rVV10 single point with Bader charges (58 atoms, 60 k-points, spin-polarised): 3.5 min on 16 vCPUs (Intel Xeon)."]}}